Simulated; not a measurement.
{"material": "amorphous Zn₃₉Ga₃₁In₂₅Al₅ oxide", "family": "amorphous oxide semiconductors", "design": {"base": "Zn", "second": "In", "second_percent": 25, "third": "Ga", "third_percent": 31, "fourth": "Al", "fourth_percent": 5}, "nominal_atomic_percent": {"Al": 2.17, "Ga": 13.45, "In": 10.85, "O": 56.62, "Zn": 16.92}, "method": "One cell of this glass, which learned potentials quenched from the melt and DFT then relaxed. One cell's values scatter about the glass's. Springs kept the hot anions from pairing. So fast a quench leaves more disorder than a real glass has, and the composition may really crystallise or unmix. VASP then calculated the cells in r²SCAN+rVV10 at one k-point, without spin. A cell counts as relaxed if no force is over 0.15 eV/Å. A learned potential proposes how the ions follow a strain or a field, and directions in which it slides are pinned. That can leave one cell's modulus a fifth too high. The moduli are Voigt's averages, an upper bound. Neighbours are counted within 1.32 times the cation's usual distance to its three nearest anions, and their means are over the cations. The mean bond length averages each kind of bond's median. The formation energy is from the elements' crystals and molecules, whose runs had their own cutoff and k-meshes, with no correction. The electrons' responses are plain r²SCAN's. The spectrum is of independent electrons on a finer mesh, with the empty bands raised by HSE06's shift. Tauc's line is fitted where α is 30,000 to 200,000 per cm, and no gap is given where it ends well below the cells' lowest transitions. The index is at 633 nm, from ε∞ in a finite field, with that spectrum's dispersion.", "check_against_measurements": {"summary": "Against measurements on dense films and bulk glasses of oxides and oxynitrides, this method's mean error, and its root-mean-square error in a change, were: density 1% low and 5% (45 cases); Young's modulus 18% low and 21% (29 cases); index 1% high and 3% (34 cases); dielectric constant κ 3% low and 37% (76 cases); Tauc gap 13% low and 23% (31 cases, and 1 with no value). Over amorphous materials of all sorts, they were 1% high and 2% for 50 bond lengths, and 1% high and 13% for 53 coordination numbers. No formation energy or thermal conductivity was compared.", "properties": {"density": {"bar": "met", "least_change_taken_as_resolved": "12%"}, "Young's modulus": {"bar": "missed, with an error in a change of 21% (23% among films), against a bar of 11% and 64% for predicting no change", "least_change_taken_as_resolved": "26%"}, "refractive index": {"bar": "missed, with an error in a change of 4.1% among films, against a bar of 3.5% and 19% for predicting no change", "least_change_taken_as_resolved": "7%"}, "dielectric constant κ": {"bar": "missed, with an error in a change of 37% (45% among films), against a bar of 15% and 90% for predicting no change", "least_change_taken_as_resolved": "57%"}, "mean bond length": {"bar": "missed, with an error in a change of 2.7% among films, against a bar of 2% and 22% for predicting no change", "least_change_taken_as_resolved": "4%"}, "mean coordination number": {"bar": "missed, with an error in a change of 13% (15% among films), against a bar of 10% and 69% for predicting no change", "least_change_taken_as_resolved": "17%"}}}, "atoms_in_the_cell": {"Al": 2, "Ga": 13, "In": 11, "O": 56, "Zn": 17}, "density_g_per_cm3": 5.483, "youngs_modulus_gpa": 86.377, "mean_coordination": 4.512, "mean_bond_length_angstrom": 1.996, "formation_energy_ev_per_atom": -1.811, "bulk_modulus_gpa": 69.565, "shear_modulus_gpa": 33.4, "failures": [], "structure_from_the_learned_potential": {"cubic_cell_side_angstrom": 10.957, "positions_angstrom": {"Al": [[8.457, 10.29, 1.021], [5.608, 10.302, 5.262]], "Ga": [[6.729, 4.379, 0.845], [3.313, 3.388, 5.381], [6.004, 6.507, 9.372], [10.34, 7.912, 8.005], [3.989, 3.26, 2.268], [10.483, 0.756, 5.308], [4.414, 9.054, 7.942], [8.651, 2.305, 2.034], [2.185, 5.688, 3.577], [8.354, 9.272, 5.877], [9.215, 4.032, 4.256], [9.047, 6.01, 10.157], [10.492, 6.24, 2.215]], "In": [[7.37, 7.397, 1.298], [5.282, 5.576, 3.654], [10.811, 9.339, 3.333], [4.642, 1.468, 7.73], [0.928, 2.475, 3.082], [3.098, 6.372, 0.635], [10.177, 3.226, 6.976], [9.433, 0.21, 8.63], [1.477, 1.429, 8.604], [1.128, 5.103, 8.886], [2.515, 10.639, 5.466]], "O": [[8.133, 10.034, 7.506], [1.013, 0.656, 4.228], [3.828, 8.074, 1.533], [1.784, 0.057, 10.544], [5.169, 10.52, 6.994], [10.631, 1.468, 9.879], [3.516, 4.812, 6.532], [9.395, 6.774, 0.834], [10.137, 10.052, 1.513], [10.097, 4.731, 9.468], [8.288, 10.306, 10.242], [4.813, 3.451, 3.995], [3.71, 5.078, 2.185], [1.613, 8.996, 4.299], [3.355, 2.123, 9.392], [2.444, 10.736, 7.605], [6.293, 8.064, 10.573], [1.104, 3.388, 7.753], [2.15, 4.804, 10.586], [10.753, 1.014, 7.086], [1.358, 6.445, 2.07], [1.173, 6.009, 5.101], [6.065, 1.934, 9.237], [5.333, 3.163, 0.902], [9.289, 7.687, 6.371], [7.271, 5.644, 10.563], [7.379, 9.293, 2.007], [7.629, 0.874, 1.472], [6.749, 5.653, 2.224], [3.343, 1.708, 6.013], [6.358, 5.932, 5.429], [4.571, 5.632, 10.104], [8.266, 3.378, 0.584], [6.757, 5.222, 8.055], [2.169, 3.807, 3.992], [3.666, 6.724, 4.222], [6.684, 8.897, 5.22], [10.899, 9.483, 8.682], [3.59, 8.936, 9.547], [9.27, 4.91, 5.888], [8.753, 2.469, 8.255], [10.318, 4.537, 2.908], [4.982, 0.043, 0.862], [9.868, 7.454, 3.467], [6.388, 0.562, 4.288], [2.7, 2.07, 1.837], [7.816, 3.123, 3.496], [3.684, 8.091, 6.573], [10.19, 2.561, 4.919], [5.953, 2.849, 6.568], [9.507, 10.251, 4.796], [5.975, 7.882, 8.024], [8.829, 7.326, 8.915], [4.172, 9.987, 4.31], [10.409, 1.831, 1.852], [0.902, 6.853, 7.861]], "Zn": [[5.385, 4.762, 6.739], [1.802, 9.572, 9.162], [3.282, 8.501, 3.358], [0.181, 0.467, 0.545], [7.947, 6.134, 6.764], [5.456, 7.549, 5.986], [6.239, 1.355, 0.04], [6.091, 10.791, 2.529], [7.478, 8.928, 9.064], [10.425, 6.67, 5.164], [4.707, 9.149, 0.19], [6.371, 2.401, 4.71], [7.035, 3.233, 8.226], [9.473, 2.987, 10.069], [3.284, 0.904, 0.36], [2.484, 6.642, 6.318], [3.862, 3.843, 10.039]]}}, "structure_relaxed_by_dft": {"cubic_cell_side_angstrom": 10.861, "positions_angstrom": {"Al": [[8.353, 10.2, 0.997], [5.532, 10.249, 5.256]], "Ga": [[6.642, 4.332, 0.786], [3.161, 3.372, 5.498], [5.915, 6.488, 9.293], [10.236, 7.874, 7.851], [3.937, 3.213, 2.357], [10.403, 0.755, 5.242], [4.115, 9.075, 7.904], [8.576, 2.302, 2.037], [2.201, 5.634, 3.521], [8.25, 9.245, 5.724], [9.156, 4.047, 4.217], [8.987, 5.913, 9.898], [10.436, 6.165, 2.076]], "In": [[7.421, 7.305, 1.261], [5.284, 5.544, 3.622], [10.715, 9.237, 3.245], [4.685, 1.519, 7.712], [0.921, 2.435, 3.066], [3.093, 6.347, 0.597], [10.13, 3.251, 6.944], [9.323, 0.243, 8.55], [1.523, 1.319, 8.496], [1.285, 5.04, 8.687], [2.465, 10.447, 5.48]], "O": [[8.051, 9.978, 7.38], [1.051, 0.611, 4.19], [3.885, 7.974, 1.583], [1.802, 10.838, 10.508], [5.121, 10.468, 6.988], [10.607, 1.454, 9.777], [3.406, 4.826, 6.629], [9.426, 6.715, 0.639], [10.039, 9.9, 1.419], [10.071, 4.652, 9.17], [8.095, 10.308, 10.125], [4.749, 3.447, 4.071], [3.67, 5.039, 2.184], [1.558, 8.831, 4.288], [3.34, 2.03, 9.36], [2.462, 10.404, 7.636], [6.291, 8.011, 10.474], [1.198, 3.295, 7.606], [2.124, 4.749, 10.487], [10.73, 0.928, 7.023], [1.385, 6.461, 2.029], [1.13, 5.897, 5.029], [6.025, 2.07, 9.237], [5.253, 3.107, 0.946], [9.274, 7.72, 6.193], [7.247, 5.595, 10.44], [7.318, 9.184, 2.001], [7.555, 0.86, 1.521], [6.734, 5.588, 2.187], [3.207, 1.675, 6.141], [6.316, 5.926, 5.404], [4.597, 5.521, 10.123], [8.202, 3.328, 0.541], [6.67, 5.224, 7.989], [2.165, 3.746, 3.987], [3.659, 6.654, 4.248], [6.567, 8.823, 5.138], [10.71, 9.379, 8.724], [3.454, 8.591, 9.568], [9.193, 4.911, 5.856], [8.695, 2.4, 8.149], [10.252, 4.47, 2.811], [4.968, 0.025, 0.861], [9.704, 7.364, 3.303], [6.376, 0.573, 4.306], [2.654, 2.049, 1.825], [7.74, 3.141, 3.483], [3.557, 8.17, 6.412], [10.133, 2.569, 4.884], [5.911, 2.871, 6.553], [9.387, 10.219, 4.63], [5.753, 7.867, 7.962], [8.666, 7.198, 8.626], [4.116, 9.994, 4.242], [10.314, 1.769, 1.852], [0.941, 6.857, 7.789]], "Zn": [[5.299, 4.772, 6.686], [1.676, 9.319, 9.282], [3.282, 8.43, 3.354], [0.201, 0.452, 0.547], [7.901, 6.167, 6.74], [5.35, 7.513, 5.978], [6.259, 1.308, 0.05], [6.03, 10.669, 2.558], [7.303, 8.912, 8.898], [10.32, 6.637, 5.003], [4.693, 9.053, 0.207], [6.333, 2.414, 4.706], [7.04, 3.301, 8.185], [9.46, 2.964, 9.984], [3.285, 0.895, 0.371], [2.398, 6.689, 6.207], [3.869, 3.723, 10.109]]}}, "run_times": ["melt and quench on the learned potential PET-MAD-S 1.6 (with VASP's single points, to correct its pressure), 6 runs (97 to 99 atoms): 2,806 to 3,776 s each on 16 vCPUs (AMD EPYC, Intel Xeon).", "r²SCAN+rVV10 relaxation in VASP, 6 runs (97 to 99 atoms): 1,077 to 18,367 s each on 16 vCPUs (AMD EPYC, Intel Xeon).", "r²SCAN response to a field in VASP, 4 runs (97 to 99 atoms): 1,436 to 2,880 s each on 16 vCPUs (AMD EPYC, Intel Xeon).", "r²SCAN+rVV10 force constants in VASP, 4 runs (97 to 99 atoms): 1,361 to 2,057 s each on 16 vCPUs (AMD EPYC, Intel Xeon).", "r²SCAN+rVV10 elastic constants in VASP, 6 runs (97 to 99 atoms): 2,566 to 5,064 s each on 16 vCPUs (AMD EPYC, Intel Xeon).", "HSE06 levels in VASP, 4 runs (97 to 99 atoms): 339 to 433 s each on 16 vCPUs (AMD EPYC, Intel Xeon).", "r²SCAN optical spectrum in VASP, 4 runs (97 to 99 atoms): 2,285 to 2,520 s each on 16 vCPUs (AMD EPYC)."]}